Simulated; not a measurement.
{"formula": "AuSb2P", "space_group": "Cm", "property": "electric field gradients and quadrupole couplings", "method": {"name": "r²SCAN", "program": "dft", "known_error": "These runs use's own PAW data, which differ from the ground state's."}, "notes": ["The gradients are for atoms at rest. Vzz is the tensor's principal value of largest size. A coupling is the size of eQVzz/h, for the isotope's tabulated quadrupole moment Q (Stone, IAEA, INDC(NDS)-0833, 2021). A site's number counts its element's sites in the structure's order.", "Spin–orbit coupling is left out, which can move the gradients at and beside Au and Sb. In our tests it moved some heavy elements' by next to nothing, and Bi's in Bi₂Se₃ by over half."], "caution": "Some of these results are doubtful; see the notes after them.", "structure": {"cell": {"a": 11.898, "b": 3.811, "c": 4.343, "beta": 109.94}, "sites": [["Au", "2a", 0, 0, 0], ["Sb", "2a", 0.2469, 0, 0.1842], ["Sb", "2a", 0.5154, 0, 0.5165], ["P", "2a", 0.7747, 0, 0.8176]], "relaxed_in": "r²SCAN", "starting_structure": "a calculated one from the Alexandria database"}, "values": {"sites": {"Au": {"Vzz_1e21_V_per_m2": 13.3, "asymmetry": 0.94, "Vzz_axis": "along b", "isotope": "197Au", "quadrupole_coupling_size_MHz": 176, "highest_NQR_line_MHz": 100}, "Sb1": {"Vzz_1e21_V_per_m2": -13.3, "asymmetry": 0.63, "isotope": "121Sb", "quadrupole_coupling_size_MHz": 175, "highest_NQR_line_MHz": 49.1}, "Sb2": {"Vzz_1e21_V_per_m2": -11.4, "asymmetry": 0.19, "isotope": "121Sb", "quadrupole_coupling_size_MHz": 150, "highest_NQR_line_MHz": 44.7}, "P": {"Vzz_1e21_V_per_m2": -1.01, "asymmetry": 0.93}}}, "ground_state": {"method": "r²SCAN", "program": "dft", "energy_above_hull_meV_per_atom": 118, "magnetic_order": "none"}, "notes_on_the_results": {"notes": ["By Löwdin's projections in the DFT code, Au's d orbitals hold 9.59 electrons, and dxy + dx²−y² − (dxz + dyz)/2 − dz² is −0.06, with z along the axis of Vzz. These counts move charge from anions to cations, so they compare only between sites with like neighbours, and to about 0.03 electron. A positive imbalance makes Vzz more positive, but uneven p orbitals, which aren't counted, often outweigh it.", "The gradient at Au is less sure than the known error says. Those of linear gold(I) were 11 to 38% too small, and those of square-planar gold(III) up to 1.9 mm/s off, most of all where the measured one is near zero.", "At Sb1, Sb2 and P, a coarser mesh of k-points may change the gradient by up to a quarter, or by 0.04 × 10²¹ V/m² where it is small.", "Where the asymmetry is near 1, Vzz's sign and axis say little."]}, "run_times": {"this_property": ["r²SCAN single point with electric field gradients (4 atoms, 11,979 k-points): 4.9 min on 16 vCPUs (Intel Xeon).", "r²SCAN single point with electric field gradients on a coarser k-mesh as a check (4 atoms, 4,608 k-points): 3.8 min on 4 vCPUs (Intel Xeon).", "r²SCAN single point (4 atoms, 2,700 k-points): 35 s on 16 vCPUs (Intel Xeon).", "Together these used 1.7 vCPU-hours."]}}